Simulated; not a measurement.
{"film": "amorphous In–Ga–Mg oxide (In:Ga:Mg = 1:1:1)", "defect": "a proton", "series": "Protons in whole cells of amorphous oxides, from film to film", "method": "Plane-wave PAW DFT in our DFT code, at the one k-point (¼, ¼, ¼) and at the film's own fixed lattice. r²SCAN found the structures, with the middle of a smooth cutoff at 330 eV in the searches and then at 540 eV. HSE06, DD-PBE0 and HISS are single points at those structures, at 510 eV. DD-PBE0 has 1/ε∞ = 0.3 of exact exchange, by the film's calculated ε∞, and HISS is a double range-separated hybrid. An even number of electrons was relaxed without spin, and then tested for a lower magnetic state in r²SCAN, but not in the hybrids. \"HSE06, relaxed\" has each structure converged again in HSE06. The search alone was at the k-point (½, ½, ½). A site is named by the metals about its O in the perfect film. The proton was relaxed from three starts on every O, and from more on the lower ones, with no anneal of the film. The hydride was relaxed in holes throughout the cell, and again about the lowest. A minimum or a hop wasn't kept if its atoms that move over 0.5 Å are 20 or more, and form a chain across the cell, and so join their own images. A glass can relax for good when it's disturbed. So at low or limiting minima the defect was undone and the film relaxed, and any gain of over 0.05 eV was added back there, and at each minimum that is nearer to that film than to the first. That test can miss a gain, so a low site may still owe some of its depth to one. It can also find a gain that a form hadn't taken, which puts that form too high. At −1, H was also searched throughout the cell as a hydroxyl beside two electrons that metals trap, mostly by drawing two metals together as the O between them made way, or by making room for a lone pair on any Sn, Sb or Ge. That search was at (¼, ¼, ¼), and passed over any form whose undoing left the glass itself lower. Each such form has its own correction for images. It had no hops, so how fast it arises is unknown. The table's energies are r²SCAN single points at 540 eV on the search's structures. An O's lowest minimum may also be one that the search for hops came upon, and the low sites were searched hardest. The cell's lowest were relaxed again at 540 eV. A formation energy has the Fermi level at the same method's conduction edge, with the atoms at rest, counts O from ½O₂ and H from ½H₂, and has Kumagai and Oba's correction for a charge's images, as the mean over the cell's converged structures at that charge. The level is the Fermi level at which the lowest forms that were found at the two charges tie, wherever they lie in the cell. It's counted from that edge, so one in the gap is negative. Lengths, charges and harmonic wavenumbers are r²SCAN's. A metal counts as bonded to O and to H within 2.65 and 2.45 Å for In, 2.35 and 2.2 Å for Ga and 2.65 and 2.45 Å for Mg. A bond to O is broken or made if it passes that by 0.15 Å on both sides.", "film's_making": "The film is modelled by 6 cubic and periodic cells of 154 atoms, with no surface and no hydrogen of their own. They're fully oxidised (In at +3, Ga at +3, Mg at +2), so no cation dopes them, and they have no carriers. A learned potential cooled each from a melt, at 30 K/ps from 1,900 to 700 K, at no pressure. Its cations began mixed at random, and cells so small can't show whether they would separate. r²SCAN relaxed the cells to zero pressure, though a cube keeps a shear stress, mostly of 1 to 2 GPa, and aged them: it put a vacancy (neutral, and +2) or a proton at each O, or a hydride beside each metal atom, relaxed, undid that and relaxed again, and kept forms that were over 0.04 eV lower with no O–O or metal–metal bond. A wider search can still find lower ones. A sputtered or ALD film isn't made so, and its structure may differ.", "known_errors": "The following tests are of the same methods in amorphous In–Ga–Zn oxides, and not in this film. In six cells of different compositions, r²SCAN's search for the proton went on with more starts at every O and about 70% more hops, which lowered the lowest site in one, by 0.06 eV. An anneal by a learned potential, of 32 ps at up to 900 K, then led to a deeper site in two, by 0.12 and 0.18 eV (9 and 15% of the long-range barrier), or in all six, by up to 0.5, if changes that span the cell count. None of those cells was of lowered density. Some of a site's depth in a hybrid may be a gain of the film's that r²SCAN lacks. The remaining tests were of defects at single sites in such films. Forms in five compositions were relaxed again in cells eight times as large, in r²SCAN at the lower cutoff and with no new search. Some bare vacancies then gave their electrons to the band, and fell by 0.4 to 1.5 eV (30% of r²SCAN's gap or more), so the small cell can hold forms that a film wouldn't. They were all three neutral ones whose filled level lay within 0.3 eV of the conduction edge, three of 13 from there to 0.7, and seven of nine at +1 within 0.6, but none of 13 deeper forms. With electrons kept at the defect, 39 levels moved by 0.05 eV (root mean square; 4% of that gap), and 81 formation energies by 0.06, but 20 others, in which more than five atoms move over 0.5 Å, by 0.18 (15%). At the same structures, 16 r²SCAN levels differed in VASP by 0.04 eV, and 40 formation energies by 0.07 (root mean squares; 3 and 5% of the gap). From each method's conduction edge, 29 levels lay on average 0.57 eV higher in r²SCAN than in the RPA with G₀W₀'s edge, and 0.40 higher in HSE06 (19 and 14% of G₀W₀'s gap). DD-PBE0's and HISS's differed from the RPA's by 2 and 5% of it (root mean squares), though their gaps are 17% wider. Those tests were made before the hydroxyl was searched at −1. With about twice the starts its energy stayed within 0.05 eV at 17 of 24 sites, fell at six, by up to 0.3 eV (about 25% of r²SCAN's gap), and rose at one, by 0.4. A site then also starts from the whole cell's other minima, which lowered about one in eight, by a median of 0.3 eV and up to 1.2. Others may be missed by as much. In cells eight times as large, 20 forms with two electrons trapped beside one H were relaxed again too. Five of the nine whose filled level lay over r²SCAN's conduction edge or within 0.3 eV of it gave them to the band, but none of 11 deeper ones. With their electrons kept, their levels moved by 0.05 eV (root mean square; 3% of r²SCAN's gap). With the hydroxyl, 13 r²SCAN levels differed in VASP by 0.02 eV (2% of the gap), and 11 lay on average 0.57 eV over the RPA's, HSE06's 0.36 over, DD-PBE0's 0.04 under and HISS's 0.06 over (19, 12, 1 and 2% of G₀W₀'s gap). The correction for images puts its whole charge at the H, which by a model of two point charges lowers its level by about 0.02 eV.", "lab_check": "Nothing that this method gives for defects in this film has been checked against measurements. Against six measured amorphous oxides with Sn or Mg, HSE06's gaps were on average 31% too narrow, and HISS's and DD-PBE0's 12 and 15% off (root mean squares). What follows is of the same method in oxides of In, Ga and Zn alone. We found no measured thermodynamic level or formation energy of this defect in an amorphous film, so those and their trends with composition are unchecked. r²SCAN and HSE06 make H a shallow donor in crystalline ZnO, In₂O₃ and β-Ga₂O₃, as H or muonium is observed to be, while DD-PBE0 and HISS put its (+1/−1) level 0.3 eV under β-Ga₂O₃'s conduction edge. In dense amorphous InGaZnO₄ each method makes the lowest H⁺ stabler than the lowest H⁻ up to the conduction edge, in all eight cells, and in HSE06 no neutral atom was stable at any of 58 sites, as measured carriers and muons imply. A hydroxyl beside two trapped electrons, which was searched after that check, is stabler than the cell's lowest H⁺ at the edge in one of them in DD-PBE0 and HISS, and in none in r²SCAN or HSE06. With no bar set, H⁻'s filled level there (at the 50 or so sites where it stood out from the valence band) was on average 27% shallower in HSE06 than a measured state that grows with H but may be OH's, and 3 to 6% deeper in HISS and DD-PBE0. Five of hydrogen's harmonic wavenumbers in crystalline ZnO and In₂O₃ were 5.3% from measured ones in r²SCAN (root mean square, with the stretches' anharmonicity taken out), which just misses our bar of 5%. HSE06's gap of amorphous InGaZnO₄ is 21% under measured ones, and DD-PBE0's and HISS's are 8 to 9% over.", "cell": {"name": "cell 4", "atoms": "In22 Ga22 Mg22 O88", "side_Å": 12.46, "film's_density_g/cm³": 5.2, "defects_per_cm³": "5e+20"}, "table_in_r²SCAN": {"columns": "the O and its metals; and at its lowest minimum, H's distances to that O and to the next in Å, the furthest move of an atom of the film in Å, and the energy. Energies are in eV, over the table's lowest.", "rows": ["66 InGaMg 0.985 1.85 1.4 0.49", "67 InGaMg2 1.002 1.75 0.8 1.48", "68 InGaMg3 0.983 2.06 0.9 1.51", "69 Mg4 0.976 2.14 0.6 0.46", "70 GaMg3 1.001 1.81 1.0 1.47", "71 InGaMg2 0.981 2.20 0.7 1.28", "72 Ga2Mg2 0.996 1.92 1.3 1.33", "73 In2GaMg 0.993 1.74 0.4 1.28", "74 In2Ga 0.968 2.27 1.1 0.71", "75 In2Mg2 0.975 2.00 1.5 0.91", "76 Ga2Mg 1.002 1.61 1.0 0.79", "77 GaMg3 1.000 1.59 1.2 1.07", "78 In2Mg2 0.975 1.93 1.3 0.63", "79 In2GaMg 0.983 2.06 1.2 0.91", "80 InGaMg2 1.009 1.64 0.8 1.45", "81 Ga2Mg2 0.978 1.90 0.8 1.10", "82 Ga2Mg2 0.976 2.49 0.7 1.50", "83 GaMg3 0.998 1.73 0.4 1.08", "84 In2Ga 0.979 2.09 1.4 0.64", "85 InGaMg 0.990 1.76 0.8 0.89", "86 InGa2 1.040 1.50 0.2 0.95", "87 InMg3 0.980 2.02 0.9 1.14", "88 InMg2 1.040 1.53 0.4 0.07", "89 In3Mg 0.990 1.63 0.8 0.80", "90 In2GaMg 0.989 1.79 0.5 1.34", "91 InGaMg 1.005 1.68 0.5 0.56", "92 In2GaMg 1.002 1.72 0.3 1.50", "93 In3Mg 1.088 1.38 0.3 0.77", "94 InGaMg2 0.994 1.86 0.8 0.87", "95 In3Mg 0.979 2.35 1.1 1.18", "96 In2Ga 0.969 2.69 0.2 1.06", "97 Ga2Mg2 1.019 1.59 0.4 1.73", "98 In3Mg 1.000 1.70 0.4 1.39", "100 In3Ga 1.053 1.42 0.5 1.10", "101 In2Mg2 1.012 1.58 0.4 0.84", "102 GaMg3 0.998 1.74 0.4 1.43", "103 In3Mg 0.975 2.20 0.3 0.86", "104 InGaMg 1.006 1.59 0.7 0.40", "105 InGaMg 1.016 1.54 0.7 0.50", "106 InGa2Mg 0.975 2.35 0.6 2.09", "107 InGa2Mg 1.035 1.55 0.5 0.95", "108 In4 0.977 1.95 0.5 1.07", "109 In3Mg 1.041 1.40 2.2 1.06", "110 In2GaMg 0.971 2.25 0.7 1.05", "111 In2Ga 0.986 1.77 0.4 1.00", "112 Ga2Mg 0.968 2.48 0.7 1.17", "113 InGa2 0.974 2.09 0.7 0.92", "114 In2GaMg 0.994 1.72 0.8 1.50", "115 In2Mg2 1.010 1.53 0.8 0.91", "116 In3 1.011 1.74 0.4 0.51", "117 InGa2Mg 1.015 1.47 0.6 1.95", "118 InGaMg2 0.979 2.04 0.5 0.56", "119 InGaMg2 0.988 1.98 0.7 0.79", "120 InGaMg2 0.976 1.88 0.7 1.09", "121 InGaMg2 1.032 1.53 0.9 1.28", "122 InGa2Mg 0.984 1.80 0.3 0.74", "123 In2GaMg 0.996 1.63 0.5 1.24", "124 In2Mg2 0.976 1.99 0.6 0.52", "125 InGa2Mg 0.976 2.47 0.8 1.49", "126 Ga2Mg 1.034 1.53 0.3 1.23", "127 InGaMg2 0.978 2.03 0.3 1.60", "128 Ga2Mg 0.970 2.60 0.2 1.44", "129 In2Ga 1.012 1.57 0.5 0.95", "130 Ga3 0.968 2.26 0.2 1.44", "131 InGaMg2 1.003 1.68 0.4 1.02", "132 InGa2 0.976 2.10 0.5 0.93", "133 InGa2 1.000 1.66 0.3 0.86", "134 GaMg2 1.004 1.75 0.4 0.43", "135 InGaMg 0.982 2.03 0.3 0.52", "136 In2Ga 1.005 1.57 0.3 1.02", "137 In2Mg2 0.980 1.89 0.7 1.46", "138 In2Ga 0.978 1.94 0.9 0.56", "139 InGaMg2 0.975 2.27 0.6 1.57", "140 InGa2 1.037 1.59 0.3 1.00", "141 InGaMg2 0.974 2.58 1.0 1.90", "142 InGa2Mg 0.972 2.42 0.4 1.04", "143 In2Mg 1.026 1.57 0.3 0.00", "144 GaMg3 0.982 1.70 1.0 0.34", "145 In4 0.966 2.44 0.9 1.66", "146 In2Mg2 1.024 1.52 0.6 0.99", "147 In2Ga 1.027 1.59 0.6 1.53", "148 GaMg2 0.968 2.16 0.4 0.64", "149 InGaMg 1.004 1.67 0.6 1.50", "150 In2Mg2 1.004 1.70 1.3 0.57", "151 InGa2 0.999 1.85 1.1 0.80", "153 Ga2Mg2 0.971 2.43 1.1 1.06"], "mean_eV": 1.04, "standard_deviation_eV": 0.41, "mean_by_metals_eV": {"InGaMg": "0.69 at 7 sites", "In2Mg2": "0.85 at 8 sites", "InGa2": "0.91 at 6 sites", "In2Ga": "0.93 at 8 sites", "In3Mg": "1.01 at 6 sites", "GaMg3": "1.08 at 5 sites", "Ga2Mg": "1.15 at 4 sites", "InGaMg2": "1.24 at 12 sites", "In2GaMg": "1.26 at 7 sites", "Ga2Mg2": "1.34 at 5 sites", "InGa2Mg": "1.38 at 6 sites"}}, "O_on_which_no_minimum_was_kept": {"Ga3": 1, "InGa2": 1}, "cell's_gap_eV": {"r²SCAN": 1.87, "HSE06": 2.9, "DD-PBE0": 4.09, "HISS": 3.84, "HSE06, relaxed": 2.98}, "lowest_at_charge_+1": [{"site": "O 143 (In2Mg)", "its_metals_in_the_perfect_film_(and_how_many_O_each_has)": "Mg at 2.00 Å (5 O), In at 2.04 Å (5 O), In at 2.06 Å (5 O)", "hydrogen_is": "a hydroxyl", "hydrogen": [{"nearest_O_Å": 1.026, "next_O_Å": 1.57, "between_those_O_Å": 2.6, "nearest_O's_metals": "Mg at 2.15 Å (5 O), In at 2.18 Å (6 O), In at 2.20 Å (5 O)", "Bader_charge_e": 0.62}], "H's_wavenumbers_cm⁻¹": [2581, 1320, 1106], "film's_change": {"furthest_move": "O by 0.32 Å"}, "atoms_within_3.5_Å_xyz": "H 0.00 0.00 0.00; O -0.78 -0.61 0.27; O 1.21 0.97 -0.24; In -1.31 0.63 1.97; In 0.26 -2.44 0.91; Mg -1.33 -1.69 -1.50; O -1.13 2.28 0.66; Mg 2.74 0.08 0.44; O 1.49 -1.25 2.07; Mg 0.78 2.59 0.89; O 0.62 -2.56 -1.13; In 1.45 1.13 -2.25; O 0.91 1.64 2.82", "formation_energy_eV": {"r²SCAN": -0.95, "HSE06": -0.81, "DD-PBE0": -0.34, "HISS": -0.5, "HSE06, relaxed": -0.76}}, {"site": "O 88 (InMg2)", "its_metals_in_the_perfect_film_(and_how_many_O_each_has)": "Mg at 1.86 Å (5 O), Mg at 1.92 Å (5 O), In at 2.00 Å (4 O)", "hydrogen_is": "a hydroxyl", "hydrogen": [{"nearest_O_Å": 1.04, "next_O_Å": 1.53, "between_those_O_Å": 2.57, "nearest_O's_metals": "Mg at 1.94 Å (5 O), In at 2.09 Å (4 O), Mg at 2.12 Å (5 O)", "Bader_charge_e": 0.63}], "H's_wavenumbers_cm⁻¹": [2322, 1327, 1127], "film's_change": {"furthest_move": "O by 0.39 Å"}, "atoms_within_3.5_Å_xyz": "H 0.00 0.00 0.00; O 0.83 0.60 -0.16; O -1.13 -0.97 0.37; Mg 2.38 -0.29 0.59; O -1.45 1.94 0.70; Mg 0.42 2.31 1.03; In -1.70 0.25 1.98; In 1.13 0.82 -2.22; In -0.10 -2.70 1.01; O 1.20 -1.54 2.13; Mg -1.67 -1.95 -1.37; O 0.30 -2.90 -1.04; O 0.64 1.37 2.90; O -0.74 1.62 -2.81", "formation_energy_eV": {"r²SCAN": -0.89, "HSE06": -0.74, "DD-PBE0": -0.26, "HISS": -0.41, "HSE06, relaxed": -0.68}}], "lowest_H⁻_at_charge_−1,_from_142_starts": [{"hydrogen_is": "H on metal", "hydrogen": [{"nearest_O_Å": 2.458, "its_metals": "In at 1.79 Å (4 O), Mg at 2.06 Å (4 O)", "Bader_charge_e": -0.49}], "H's_wavenumbers_cm⁻¹": [1591, 926, 617], "film's_change": {"furthest_move": "O by 1.15 Å", "move_over_0.5_Å": "1 O", "bonds_broken": "1 In–O and 1 Mg–O", "bonds_made": "1 In–O"}, "atoms_within_3.5_Å_xyz": "H 0.00 0.00 0.00; In 0.16 1.29 -1.23; Mg 1.65 0.50 1.14; O -0.61 -2.37 -0.25; O 0.95 2.28 0.72; In 1.16 -1.91 -1.30; O 0.71 -0.27 -2.55; O -2.28 -0.70 1.25; O 2.13 -1.51 0.77; Mg -2.52 -1.43 -0.61; In -1.03 -2.23 1.82; O 3.04 0.90 -0.22; O 0.21 -1.06 3.00; O -2.09 2.27 1.26; O -1.61 2.13 -2.08; Mg -0.38 2.87 1.95", "formation_energy_eV": {"r²SCAN": 0.54, "HSE06": 0.4, "DD-PBE0": -0.11, "HISS": 0.01, "HSE06, relaxed": 0.36}}, {"hydrogen_is": "H on metal", "hydrogen": [{"nearest_O_Å": 2.332, "its_metals": "Ga at 1.80 Å (5 O), In at 1.87 Å (5 O)", "Bader_charge_e": -0.48}], "H's_wavenumbers_cm⁻¹": [1413, 1173, 672], "film's_change": {"furthest_move": "O by 0.28 Å"}, "atoms_within_3.5_Å_xyz": "H 0.00 0.00 0.00; Ga -0.78 -0.70 -1.46; In -0.81 1.67 0.27; O 1.51 -1.35 1.15; O -1.71 1.03 -1.65; O -2.24 -1.34 -0.37; O 0.45 -2.24 -1.41; O 0.53 0.18 -2.69; O 0.85 2.64 -0.62; In 2.12 1.17 -1.54; O 0.25 2.08 2.14; Mg 0.20 -1.66 2.49; O -2.72 1.08 1.20; Ga 1.23 -2.94 0.14; O 3.03 1.23 0.40", "formation_energy_eV": {"r²SCAN": 0.6, "HSE06": 0.39, "DD-PBE0": -0.14, "HISS": -0.03, "HSE06, relaxed": 0.35}}], "level_(+1/−1)_with_H⁻_alone_at_−1,_from_the_conduction_edge_eV": {"r²SCAN": 0.75, "HSE06": 0.6, "DD-PBE0": 0.1, "HISS": 0.23, "HSE06, relaxed": 0.55}, "methods_agree_on_its_sign": true, "lowest_hydroxyls_beside_two_trapped_electrons_at_charge_−1,_from_220_starts": [{"hydrogen_is": "a hydroxyl", "hydrogen": [{"nearest_O_Å": 0.988, "next_O_Å": 1.66, "between_those_O_Å": 2.64, "nearest_O's_metals": "Mg at 2.02 Å (5 O), In at 2.14 Å (5 O), In at 2.64 Å (5 O)", "Bader_charge_e": 0.61}], "trapped_electrons": {"of_the_highest_filled_level": "In with 4 O has 22% (and gains 0.64 e), In with 5 O has 15% (and gains 0.43 e)", "closest_of_those_metals": "In–In at 2.88 Å, against 3.42 in the perfect film"}, "H's_wavenumbers_cm⁻¹": [3201, 1181, 919], "film's_change": {"furthest_move": "O by 1.77 Å", "move_over_0.5_Å": "2 O", "bonds_broken": "1 In–O", "bonds_made": "3 In–O"}, "atoms_within_3.5_Å_xyz": "H 0.00 0.00 0.00; O 0.43 -0.76 -0.46; O -0.47 1.32 0.90; In 1.76 0.44 -1.65; In -0.84 -0.27 2.43; Mg -0.63 -2.31 -1.18; Ga -1.79 2.01 -0.14; O 2.45 1.23 0.26; Mg 1.25 1.95 1.62; O 0.03 1.38 -2.50; O -2.59 0.68 -1.08; In 0.61 -2.56 1.46; Mg -1.68 0.31 -2.89; O -2.63 -2.14 -0.33; O 1.12 -3.23 -0.49", "formation_energy_eV": {"r²SCAN": -0.1, "HSE06": -0.3, "DD-PBE0": -0.75, "HISS": -0.49, "HSE06, relaxed": -0.36}}, {"hydrogen_is": "a hydroxyl", "hydrogen": [{"nearest_O_Å": 0.992, "next_O_Å": 1.7, "between_those_O_Å": 2.68, "nearest_O's_metals": "Mg at 1.95 Å (5 O), In at 2.11 Å (3 O), Mg at 2.62 Å (6 O)", "Bader_charge_e": 0.62}], "trapped_electrons": {"of_the_highest_filled_level": "In with 3 O has 27% (and gains 0.86 e), In with 5 O has 8% (and gains 0.23 e)", "closest_of_those_metals": "In–In at 3.02 Å, against 3.58 in the perfect film"}, "H's_wavenumbers_cm⁻¹": [3134, 1144, 851], "film's_change": {"furthest_move": "O by 3.00 Å", "move_over_0.5_Å": "2 O, 1 In and 1 Mg", "bonds_broken": "3 In–O and 1 Mg–O", "bonds_made": "1 In–O and 1 Mg–O"}, "atoms_within_3.5_Å_xyz": "H 0.00 0.00 0.00; O 0.80 0.50 -0.29; O -1.29 -0.88 0.67; O -1.34 2.07 0.89; Mg 2.52 0.52 0.64; In 1.04 0.54 -2.39; Mg -1.71 -1.76 -1.11; In -1.57 0.45 2.25; O 0.23 -2.70 -0.75; In -0.22 -2.55 1.31; Mg 0.51 2.59 1.27; O 0.94 -1.44 2.59; O -0.77 1.73 -2.69; O 2.96 -1.78 0.26", "formation_energy_eV": {"r²SCAN": 0.25, "HSE06": 0.06, "DD-PBE0": -0.4, "HISS": -0.14, "HSE06, relaxed": -0.01}, "notes": ["The film doesn't go back once this form is undone, but in r²SCAN stays 0.86 eV over where it began, which could hide a gain of its own."]}, {"hydrogen_is": "a hydroxyl", "hydrogen": [{"nearest_O_Å": 0.971, "next_O_Å": 2.36, "between_those_O_Å": 3.3, "nearest_O's_metals": "Mg at 2.12 Å (4 O), Ga at 2.17 Å (6 O), In at 2.25 Å (6 O)", "Bader_charge_e": 0.53}], "trapped_electrons": {"of_the_highest_filled_level": "In with 3 O has 35% (and gains 1.07 e)"}, "H's_wavenumbers_cm⁻¹": [3591, 872, 706], "film's_change": {"furthest_move": "O by 1.63 Å", "move_over_0.5_Å": "1 O", "bonds_broken": "1 In–O, 1 Ga–O and 1 Mg–O", "bonds_made": "1 In–O and 1 Ga–O"}, "atoms_within_3.5_Å_xyz": "H 0.00 0.00 0.00; O -0.94 -0.26 0.03; O 1.99 1.26 -0.13; Mg -0.82 -1.27 1.89; In 2.15 -0.52 1.19; In -1.88 1.78 -0.14; In 1.19 1.23 -2.08; Ga -1.80 -0.72 -1.90; O -0.20 2.59 -1.10; O -0.80 2.13 1.70; O -0.56 -2.24 -1.89; O -0.47 0.18 -3.08; Ga 0.12 -3.12 -0.46; In 1.01 2.95 0.74; O 2.00 -0.61 -2.79; O -2.67 1.02 -2.00; O -0.74 -3.21 1.17", "formation_energy_eV": {"r²SCAN": 0.31, "HSE06": 0.09, "DD-PBE0": -0.38, "HISS": -0.15, "HSE06, relaxed": 0.05}, "notes": ["The film doesn't go back once this form is undone, but in r²SCAN stays 0.16 eV over where it began, which could hide a gain of its own."]}], "that_level_with_the_lower_of_H⁻_and_a_hydroxyl_beside_two_trapped_electrons_eV": {"r²SCAN": 0.43, "HSE06": 0.25, "DD-PBE0": -0.21, "HISS": 0.0, "HSE06, relaxed": 0.2}, "methods_agree_on_that_one's_sign": false, "notes": ["The defect was undone at 53 minima of charge +1, and the film gained under 0.05 eV at each."], "run_times": ["rough r²SCAN relaxations of a search, in our DFT code, 130 runs (154 to 155 atoms): 50 to 2,252 s each on 4 vCPUs (AMD EPYC, Intel Xeon).", "r²SCAN single points at the search's sites, with the search for lower states, in our DFT code, 4 runs (155 atoms): 2,920 to 4,250 s each on 8 vCPUs (AMD EPYC, Intel Xeon).", "r²SCAN relaxation and single point, in our DFT code, 11 runs (154 to 155 atoms): 127 to 517 s each on 8 vCPUs (AMD EPYC, Intel Xeon).", "single points in HSE06, DD-PBE0, HISS, with the search for lower states, in our DFT code, 18 runs (154 to 155 atoms): 36 to 78 s each on one H100.", "HSE06 relaxation and single point, in our DFT code, 8 runs (154 to 155 atoms): 21 to 37 s each on one H100.", "single points in r²SCAN, HSE06, DD-PBE0, HISS, with the search for lower states, in our DFT code (154 atoms): 97 s on one H100.", "single points in HSE06, with the search for lower states, in our DFT code (154 atoms): 34 s on one H100.", "the whole cell's rough r²SCAN force constants, by finite differences, in our DFT code, 10 runs (155 atoms): 1,535 to 3,911 s each on 16 vCPUs (AMD EPYC, Intel Xeon).", "r²SCAN saddle search and single point, in our DFT code, 12 runs (155 atoms): 146 to 411 s each on 8 vCPUs (AMD EPYC, Intel Xeon).", "single points in HSE06, DD-PBE0, HISS, with the search for lower states, in our DFT code, 2 runs (155 atoms): 562 to 580 s each on 16 vCPUs (AMD EPYC).", "HSE06 saddle search and single point, in our DFT code, 9 runs (155 atoms): 25 to 41 s each on one H100.", "HSE06 saddle search and single point, in our DFT code, 3 runs (155 atoms): 515 to 701 s each on 16 vCPUs (AMD EPYC).", "the whole cell's rough r²SCAN force constants, by finite differences, in our DFT code, 4 runs (155 atoms): 127 to 174 s each on one H100.", "the molecule H₂ in each method, in our DFT code (2 atoms): 104 s on 8 vCPUs (AMD EPYC).", "r²SCAN force constants by finite differences, in our DFT code, 7 runs (155 atoms): 132 to 519 s each on 8 vCPUs (AMD EPYC, Intel Xeon)."]}